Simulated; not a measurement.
{"series": "Core levels after adsorption of oxidants on TiN(111), with a full layer of NH in the places of the next N", "what_changes": "the oxidant", "about": "These values are gathered from the members' own records, and the series may have further members that aren't given here. A pair of members is compared in the methods that have both. The methods disagree on it if two put it in opposite orders, each by more than any stated margin, and it's otherwise too close to tell if one is within that margin. Signs are counted likewise. A percentage is null where the mean size is within the margin. Agreement between methods doesn't show that they're right.", "quantities": [{"quantity": "O 1s binding energy from the Fermi level, in eV", "methods_and_checks": ["Plane-wave PAW DFT in VASP 6.6.1, as the difference of total energies with and without a core hole, corrected on a surface for the hole's periodic images. Each functional takes the same structure, which r²SCAN+rVV10 in our DFT code relaxed, mostly from a learned potential's proposal. Each element's binding energies are tied to one measured line, so the functionals' agreement on their size shows little, and it's their changes between members that test them. The runs have a frozen core, and on our test molecules r²SCAN's 2p shifts of Al, Si, P and S were on average 6 to 7% larger than all-electron PySCF's, by up to 0.6 eV, and some metals' were off by as large a share or more. A small shift whose initial- and final-state parts nearly cancel can be off by a larger one. A member with unlike atoms of an element gives the sort that its note names. Unless the quantity names an element, that atom can be of another element from one member to the next, as the one that binds comes first. Outside metals each face has its own zero, its vacuum level, so a change of binding energy between faces includes that of their potentials, and spectra wouldn't show it as it stands. Members can differ in their site and coverage, and their own records have the known errors."], "members": [{"member": "O2", "note": "1s of O in O2, bonded to O, and to Ti of the surface; its sort is unchecked against measurements", "r²SCAN": 531.09, "RPBE": 531.0, "PBEsol": 531.13}, {"member": "O3", "note": "1s of O in O3, bonded to O, and to Ti of the surface; its sort is unchecked against measurements", "r²SCAN": 531.24, "RPBE": 531.11, "PBEsol": 531.25}], "agreement": {"margin": 0.1, "all methods": {"on_each_member's_sign": {"agree": 2, "disagree": 0}, "on_each_pair's_order": {"agree": 1, "disagree": 0}}, "RPBE against r²SCAN": {"on_each_member's_sign": {"agree": 2, "disagree": 0}, "on_each_pair's_order": {"agree": 1, "disagree": 0}, "mean_difference": -0.11, "mean_absolute_difference_as_percent_of_the_mean_size": 0.0, "mean_absolute_difference_in_changes_between_members_as_percent_of_their_mean_size": 26.7}, "PBEsol against r²SCAN": {"on_each_member's_sign": {"agree": 2, "disagree": 0}, "on_each_pair's_order": {"agree": 1, "disagree": 0}, "mean_difference": 0.025, "mean_absolute_difference_as_percent_of_the_mean_size": 0.0, "mean_absolute_difference_in_changes_between_members_as_percent_of_their_mean_size": 20.0}}}, {"quantity": "shift from the substrate's own line, of a surface atom that the species has changed, in eV", "methods_and_checks": ["Plane-wave PAW DFT in VASP 6.6.1, as the difference of total energies with and without a core hole, corrected on a surface for the hole's periodic images. Each functional takes the same structure, which r²SCAN+rVV10 in our DFT code relaxed, mostly from a learned potential's proposal. Each element's binding energies are tied to one measured line, so the functionals' agreement on their size shows little, and it's their changes between members that test them. The runs have a frozen core, and on our test molecules r²SCAN's 2p shifts of Al, Si, P and S were on average 6 to 7% larger than all-electron PySCF's, by up to 0.6 eV, and some metals' were off by as large a share or more. A small shift whose initial- and final-state parts nearly cancel can be off by a larger one. A member with unlike atoms of an element gives the sort that its note names. Unless the quantity names an element, that atom can be of another element from one member to the next, as the one that binds comes first. Outside metals each face has its own zero, its vacuum level, so a change of binding energy between faces includes that of their potentials, and spectra wouldn't show it as it stands. Members can differ in their site and coverage, and their own records have the known errors."], "members": [{"member": "O2", "note": "2p3/2 of surface Ti bonded to 3 N, and to 2 O of the species; its sort is unchecked against measurements", "r²SCAN": 0.95, "RPBE": 0.75, "PBEsol": 0.67}, {"member": "O3", "note": "2p3/2 of surface Ti bonded to 3 N, and to 3 O of the species; its sort is unchecked against measurements", "r²SCAN": 1.11, "RPBE": 0.92, "PBEsol": 0.85}], "agreement": {"margin": 0.1, "all methods": {"on_each_member's_sign": {"agree": 2, "disagree": 0}, "on_each_pair's_order": {"agree": 1, "disagree": 0}}, "RPBE against r²SCAN": {"on_each_member's_sign": {"agree": 2, "disagree": 0}, "on_each_pair's_order": {"agree": 1, "disagree": 0}, "mean_difference": -0.195, "mean_absolute_difference_as_percent_of_the_mean_size": 18.9, "mean_absolute_difference_in_changes_between_members_as_percent_of_their_mean_size": 6.2}, "PBEsol against r²SCAN": {"on_each_member's_sign": {"agree": 2, "disagree": 0}, "on_each_pair's_order": {"agree": 1, "disagree": 0}, "mean_difference": -0.27, "mean_absolute_difference_as_percent_of_the_mean_size": 26.2, "mean_absolute_difference_in_changes_between_members_as_percent_of_their_mean_size": 12.5}}}]}